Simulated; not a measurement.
{"formula": "Ca3Al2TiO8", "space_group": "P2_1", "property": "surface energy and band edges", "of": {"face": "(1 0 -1)", "termination": "CaAl, with O at 0.11 Å beneath it as cut"}, "method": {"name": "r²SCAN on a slab, with HSE06 for the band edges that are marked so", "program": "dft", "known_error": "In our tests on ten faces, ionisation energies were on average 0.4 eV off in HSE06 and 0.8 in r²SCAN, and up to 1.1 and 1.7 too low (MgO), and seven faces' affinities 0.3 and 0.4 eV off on average, and up to 0.9 and 1.2; the surface energy is untested."}, "notes": ["The band edges are the crystal's own, and leave out the face's states in the gap.", "The slab is bare and stoichiometric. A learned potential (PET-OMat) chose its cut and starting positions, from which r²SCAN relaxed it, with its middle held. A reconstruction may have been missed.", "The remaining notes are on the crystal's structure and ground state.", "In a wide-gap oxide of Ti, V, Nb, Ta, Mo or W, the gap in r²SCAN is typically 0 to 15% below the measured edge of absorption, by our tests."], "caution": "Some of these results are doubtful; see the notes after them.", "values": {"surface_energy_J_per_m2": 1.91, "ionisation_energy_eV": 5.27, "electron_affinity_eV": 1.71, "ionisation_energy_hse06_eV": 5.95, "electron_affinity_hse06_eV": 1.16, "gap_at_face_eV": 2.93, "filled_surface_states_above_valence_top_eV": 0.52, "empty_surface_states_below_conduction_bottom_eV": 0.11, "tensile_surface_stress_averaged_over_directions_N_per_m": -1.8, "outer_atoms_move_out_from_slab_middle_A": {"Ca": 0.12, "Al": -0.62}}, "structure": {"cell": {"a": 5.45, "b": 5.316, "c": 10.895, "beta": 90.22}, "sites": [["Ca", "2a", 0.2199, 0, 0.1863], ["Ca", "2a", 0.2231, 0.9976, 0.8121], ["Ca", "2a", 0.2353, 0.9877, 0.5005], ["Al", "2a", 0.2563, 0.4907, 0.6747], ["Al", "2a", 0.3246, 0.5387, 0.9977], ["Ti", "2a", 0.2635, 0.4908, 0.3354], ["O", "2a", 0.0044, 0.7366, 0.6545], ["O", "2a", 0.0055, 0.2424, 0.6549], ["O", "2a", 0.1797, 0.4706, 0.136], ["O", "2a", 0.1909, 0.4778, 0.8548], ["O", "2a", 0.3163, 0.4895, 0.5028], ["O", "2a", 0.3925, 0.8693, 0.0002], ["O", "2a", 0.495, 0.7407, 0.6966], ["O", "2a", 0.4967, 0.7466, 0.3029]], "relaxed_in": "r²SCAN", "starting_structure": "a guess, made by putting other elements into another crystal's structure, and relaxing or resizing it with learned potentials", "slab": {"atoms": 140, "thickness_A": 24.4, "surface_cell": {"a": 5.32, "b": 12.16, "gamma": 90.0}}}, "ground_state": {"method": "r²SCAN", "program": "dft", "energy_above_hull_meV_per_atom": 0, "magnetic_order": "none"}, "notes_on_the_results": {"notes": ["The cut breaks 12.4 Al–O (1.79 to 2.00 Å) and 12.4 Ca–O (2.38 to 2.50 Å) bonds per nm², besides 3.1 Ca–O (3.01 Å) contacts, for the two new faces together.", "Another cut of this face, which the learned potential puts about as low or lower, wasn't calculated to the end or failed a check."]}, "run_times": {"this_property": ["The learned potential PET-OMat, first guess at the structure, which DFT may not use (28 atoms): 11 s on 4 vCPUs (AMD EPYC).", "The learned potential PET-OMat, screening and relaxations of candidate slabs, 3 runs (at most 128 atoms): from 2.0 min (1 face) to 8.4 min (14 faces) on 16 vCPUs, summing to 14 min.", "r²SCAN single point, 11 runs (cell with vacuum): from 15 s (84 atoms, 3 k-points) to 2.2 min (140 atoms, 8 k-points) on 16 vCPUs, summing to 8.1 min.", "r²SCAN single point, 4 runs (28 atoms): from 30 s (9 k-points, cell with vacuum) to 45 s (48 k-points) on 4 vCPUs (Intel Xeon), summing to 2.5 min.", "r²SCAN relaxation in a fixed cell, 8 runs (cell with vacuum): from 19 s (28 atoms, 12 k-points, 6 steps) to 4.7 min (140 atoms, 8 k-points, 15 steps) on 16 vCPUs (Intel Xeon), summing to 13 min.", "r²SCAN single point with band energies, 4 runs (cell with vacuum): from 84 s (56 atoms, 16 k-points, bands at 38 k-points) to 4.9 min (140 atoms, 8 k-points, bands at 18 k-points) on 16 vCPUs (Intel Xeon), summing to 12 min.", "r²SCAN single point with band energies, 2 runs (28 atoms, bands at 1 k-point): 18 s (18 k-points) and 29 s (24 k-points) on 4 vCPUs (Intel Xeon).", "HSE06 single point with band energies (28 atoms, 18 k-points, bands at 2 k-points): 35 s on 16 vCPUs (Intel Xeon).", "HSE06 single point, 3 runs (cell with vacuum): from 42 s (28 atoms, 9 k-points) to 3.1 min (84 atoms, 3 k-points) on 16 vCPUs (Intel Xeon), summing to 6.6 min.", "Together these used 15 vCPU-hours.", "These runs were for 4 cuts of its faces together."]}}